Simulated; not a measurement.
{"title": "On fluorinated rutile SnO₂(110), with 9.3 F per nm², one Sn atom takes 4 NMe₂ in exchange for the surface's halide", "sort": "ligand exchange", "process": "A model of a step in thermal atomic layer etching. Materials and reagents are varied systematically, so this pair needn't be a known or workable etch.", "surface": "fluorinated rutile SnO₂(110), with 9.3 F per nm². The reacting atom is one of the top Sn atoms, chosen for its bonds to F. It starts with 5 O and 1 F as neighbours, of which 1 F is terminal.", "notation": "Each energy is that of its equation's right side less the left, so it's negative where energy is released. What isn't in square brackets is a gas. NMe₂ is dimethylamide.", "series": [{"series": "On fluorides and fluorinated surfaces, a metal atom takes 4 NMe₂ in exchange for the surface's halide", "what_changes": "the surface", "here": "fluorinated rutile SnO₂(110), with 9.3 F per nm²"}, {"series": "On fluorinated rutile SnO₂(110), with 9.3 F per nm², one Sn atom takes 4 of an anionic ligand in exchange for the surface's halide", "what_changes": "the ligand", "here": "NMe₂"}, {"series": "On fluorinated rutile SnO₂(110), with 9.3 F per nm², one Sn atom takes one NMe₂ after another", "what_changes": "their number", "here": 4}, {"series": "On fluorides and fluorinated surfaces, a metal atom takes as many NMe₂ as its valence", "what_changes": "the surface", "here": "fluorinated rutile SnO₂(110), with 9.3 F per nm²"}], "method": {"slab": "The slab was cut from the bulk crystal, with 4 trilayers, of which the lowest 2 are held. Some of the top layer's O were each exchanged for two F, at places that were sought with the learned potential PET-MAD and ranked in r²SCAN+rVV10. Its back has the same ending, which is held too. For this record DFT relaxed all but the 78 held atoms of the slab's 156 (Sn₄₈O₈₄F₂₄), in a periodic cell of 11.71 by 11.71 Å at 70° (1.29 nm²) that is 35 Å high.", "dft": "Plane-wave PAW DFT in our DFT code, with a cutoff of 570 eV (around which the plane waves fade out), the Γ point alone, Gaussian smearing of 0.02 eV and a dipole correction. Each gas is one molecule in a box, at the same cutoff. Structures were converged on r²SCAN+rVV10's own forces, to 0.03 eV/Å unless a doubt says otherwise, by our optimiser, in which a learned potential only chooses the next point. Each energy is then a single point with a search for lower electronic states, magnetic ones included. The values in HSE06-D3(BJ), rev-vdW-DF2, RPBE and ωB97M-V are such single points on r²SCAN+rVV10's structures, and not those methods' own minima or saddles. RPBE has no dispersion term, so can put a state that dispersion binds, as it does a large adsorbed molecule, far too high.", "search": "Each changed surface was searched with the potential PET-MAD-S 1.6, learned from r²SCAN without spin, with D3(BJ) added, in 768 relaxations from random starts, short hot dynamics, ligands placed anew and hops of anions. Only forms in which every ligand is whole and bonded to the reacting atom, and no other metal atom has moved by over 1.6 Å, were counted. Those counts include a deeper search, from new starts and with more moves of anions, for the surface without its Sn atom and 4 F. The vacancy was also searched without the limit on moves, which gained 0.1 eV at most. Molecules' shapes and spins were searched with the learned potential OrbMol-v2. DFT relaxed the lowest one or few of each, and its own lowest is given. A lower form may exist."}, "known_errors": ["This sort missed our check against the temperatures at which chlorosilanes and TiCl₄ begin to etch fluoride powders, which tests only an order. Over 17 cases, the energy of an atom's whole removal from one flat face in r²SCAN+rVV10 put 28 of 38 like pairs (74%) in the measured order, where the mark was 75% and chance gives 50%. Those cases rest on seven slabs, and no other ligand or sort of surface was tested.", "A search with twice the effort and another seed led DFT to a form of one of the changed surfaces over 0.1 eV lower in 11 of 46 repeated cases (by up to 1.33 eV). Those repeats were made without any deeper search. On halides, slabs with 1.5 to 2.1 times the atoms changed 12 cases' energies by 0.076 eV on average (2.1% of their mean size), and by at most 0.22. VASP, on the same structures and where it found the same total moments, changed 26 cases' energies by 0.035 eV on average (1.3% of their mean size), and by at most 0.18. A finer k-mesh changed 24 cases' energies by 0.007 eV on average (0.2% of their mean size), and by at most 0.08.", "With two or more ligands on the atom, one search alone can miss a far lower form. ", "Molecules and crystals passed our check of the changes between like cases, against measured or tabulated enthalpies, which include the vibrations that these energies lack. r²SCAN+rVV10's mean errors, with their shares of the enthalpies' mean size, were 0.17 eV (5%) for 19 sublimations of halides, 0.10 eV (9%) for 13 gaseous dimers and adducts, 0.31 eV (33%) for 9 gas reactions that each exchange two to four F for Cl (half of it from InF₃ alone) and 0.33 eV (35%) for 4 reactions that form gaseous acetylacetonates. In the first two groups its values mostly lie above the enthalpies. On r²SCAN+rVV10's structures the four shares were 4, 8, 50 and 52% in HSE06-D3(BJ); 11, 10, 39 and 46% in rev-vdW-DF2; 43, 42, 41 and 53% in RPBE; 4, 5, 35 and 24% in ωB97M-V.", "Energies are electronic ones, extrapolated to no smearing, with no zero-point, thermal or entropy terms and no spin–orbit coupling. They hold for this slab and coverage, and the slab's size wasn't varied for this case.", "These are differences between minima. No barrier was calculated, nor any decomposition of the ligands, and each gas is the one written molecule, though some would condense or form larger ones."], "doubts": ["Binding on this face changes with the number of layers. On the bare slab, split water is bound about 0.1 eV (6%) more weakly than with five or six."], "values": [{"quantity": "energy for the atom to leave as its plain halide", "definition": "[the starting surface] → [the surface without its Sn atom and 4 F] + SnF₄", "eV": {"r²SCAN+rVV10": 5.96, "HSE06-D3(BJ)": 5.73, "rev-vdW-DF2": 4.69, "RPBE": 2.67, "ωB97M-V": 5.98}, "agreement": "The 4 methods with dispersion agree on the sign, and span 1.29 eV, or 22% of r²SCAN+rVV10's value. RPBE, without dispersion, has the same sign as r²SCAN+rVV10."}, {"quantity": "energy of the whole removal from this site", "definition": "[the starting surface] + 4 HNMe₂ → [the surface without its Sn atom and 4 F] + Sn(NMe₂)₄ + 4 HF", "eV": {"r²SCAN+rVV10": 8.34, "HSE06-D3(BJ)": 7.76, "rev-vdW-DF2": 6.82, "RPBE": 5.62, "ωB97M-V": 8.12}, "agreement": "The 4 methods with dispersion agree on the sign, and span 1.52 eV, or 18% of r²SCAN+rVV10's value. RPBE, without dispersion, has the same sign as r²SCAN+rVV10."}, {"quantity": "energy of the whole removal from this site by that reagent", "definition": "[the starting surface] + 4 Ga(NMe₂)₃ → [the surface without its Sn atom and 4 F] + Sn(NMe₂)₄ + 4 GaF(NMe₂)₂", "eV": {"r²SCAN+rVV10": 5.4, "HSE06-D3(BJ)": 5.03, "rev-vdW-DF2": 4.05, "RPBE": 1.97, "ωB97M-V": 5.32}, "agreement": "The 4 methods with dispersion agree on the sign, and span 1.35 eV, or 25% of r²SCAN+rVV10's value. RPBE, without dispersion, has the same sign as r²SCAN+rVV10."}], "notes": ["In 144 relaxations, from the site as it was prepared, the potential found no minimum for the Sn atom with 3 NMe₂ on it, or for a state on the way to it. Most often a ligand was no longer bonded to the reacting atom. So the values that need it aren't given.", "In 144 relaxations, from the site as it was prepared, the potential found no minimum for the Sn atom with 4 NMe₂ on it, or for a state on the way to it. Most often a ligand was no longer bonded to the reacting atom. So the values that need it aren't given."], "states": {"about": "All of these are r²SCAN+rVV10's, unless a key names another method. An atom's number is its place in the cell, and a bonded neighbour is any atom within about 1.3 times the sum of the covalent radii. A slab's gap and edges are those of the whole thin slab at its k-points, surface states and underside included, so they aren't the material's own. Where a molecule has no bound empty level, its LUMO is a state of its box. The dipole is the whole cell's, and is positive where its positive end is on top. Numbers differ from state to state. Positions are those of the reacting atom, its ligands and their bonded neighbours, or of the atoms around a vacancy, with the vacuum along +z.", "each": [{"state": "the starting surface", "formula": "Sn₄₈O₈₄F₂₄", "bonded_neighbours_Å": {"Sn139": "F151 1.90, O109 2.09, O123 2.09, O131 2.09, O127 2.09, O121 2.09"}, "bonds_that_tie_it_to_the_surface_Å": {"Sn139": [2.09, 2.09, 2.09, 2.09, 2.09]}, "bader_charges_e": {"Sn139": 2.65}, "gap_eV": {"r²SCAN+rVV10": 2.17, "HSE06-D3(BJ)": 3.29}, "band_edges_from_the_vacuum_eV": {"r²SCAN+rVV10": {"highest_filled": -9.93, "lowest_empty": -7.76}, "HSE06-D3(BJ)": {"highest_filled": -10.93, "lowest_empty": -7.64}}, "dipole_e_Å": -0.01, "positions_Å": "O109 7.16 0.92 16.07; O121 9.24 0.74 18.04; O123 6.62 -1.09 18.04; O127 5.08 1.10 18.04; O131 7.70 2.94 18.04; Sn139 7.16 0.92 18.15; F151 7.16 0.92 20.05"}, {"state": "HNMe₂", "formula": "C₂H₇N", "bonded_neighbours_Å": {"H1": "N2 1.01"}, "bader_charges_e": {"H1": 0.34, "N2": -1.03}}, {"state": "HF", "formula": "HF", "bonded_neighbours_Å": {"H1": "F2 0.92"}, "bader_charges_e": {"H1": 0.72, "F2": -0.72}}, {"state": "the surface without its Sn atom and 4 F", "formula": "Sn₄₇O₈₄F₂₀", "other_starts_relaxed_by_dft_lie_higher_by_eV": [0.21, 0.46], "bonded_neighbours_Å": {"O109": "Sn85 1.97, Sn90 1.98", "O121": "Sn135 1.94, Sn143 1.95", "O131": "Sn136 1.94, Sn143 1.95", "O123": "Sn139 1.95, Sn133 1.95", "O127": "Sn139 1.95, Sn134 1.95", "Sn139": "O123 1.95, O127 1.95, O110 2.01, O126 2.16, O129 2.16", "Sn143": "O131 1.95, O121 1.95, O111 2.01, O122 2.11, O132 2.11", "Sn133": "O123 1.95, O128 2.04, O117 2.05, O115 2.06, F144 2.09, F149 2.15"}, "gap_eV": {"r²SCAN+rVV10": 1.68, "HSE06-D3(BJ)": 2.74}, "dipole_e_Å": 1.01, "positions_Å": "O109 7.17 0.92 16.01; O121 9.44 0.78 18.42; O123 6.51 -1.29 18.44; O127 4.86 1.07 18.44; O131 7.81 3.11 18.42; Sn133 7.75 -2.73 18.02; Sn139 4.66 -0.83 18.03; Sn143 9.67 2.67 18.02"}, {"state": "Sn(NMe₂)₄", "formula": "SnC₈H₂₄N₄", "other_starts_relaxed_by_dft_lie_higher_by_eV": [0.06], "bonded_neighbours_Å": {"Sn1": "N29 2.03, N20 2.03, N2 2.03, N11 2.03"}, "bader_charges_e": {"Sn1": 2.14, "N2": -1.24, "N11": -1.23, "N20": -1.24, "N29": -1.24}, "homo_lumo_gap_eV": {"r²SCAN+rVV10": 3.89, "HSE06-D3(BJ)": 4.83}, "positions_Å": "Sn1 9.55 9.87 9.62; N2 9.35 11.54 10.76; C3 9.14 12.81 10.09; C4 8.59 11.44 11.99; H5 9.52 13.64 10.71; H6 8.08 13.02 9.89; H7 9.67 12.84 9.14; H8 8.94 12.19 12.72; H9 8.71 10.46 12.44; H10 7.51 11.62 11.85; N11 10.83 10.45 8.15; C12 11.08 9.52 7.06; C13 12.02 11.18 8.52; H14 11.89 8.81 7.27; H15 11.36 10.07 6.15; H16 10.18 8.94 6.83; H17 12.35 11.82 7.70; H18 12.86 10.51 8.78; H19 11.83 11.82 9.39; N20 7.97 9.08 8.61; C21 7.45 9.81 7.47; C22 6.92 8.43 9.37; H23 6.68 10.55 7.75; H24 6.98 9.12 6.76; H25 8.24 10.34 6.95; H26 6.43 7.66 8.76; H27 6.14 9.14 9.70; H28 7.33 7.95 10.26; N29 10.04 8.43 10.96; C30 10.13 7.06 10.49; C31 11.05 8.73 11.95; H32 9.40 6.87 9.70; H33 9.91 6.36 11.31; H34 11.13 6.80 10.10; H35 11.00 9.78 12.24; H36 12.07 8.52 11.61; H37 10.88 8.12 12.86"}, {"state": "SnF₄", "formula": "SnF₄", "bonded_neighbours_Å": {"Sn1": "F5 1.88, F4 1.88, F2 1.88, F3 1.88"}, "bader_charges_e": {"Sn1": 2.72, "F5": -0.68}}, {"state": "Ga(NMe₂)₃", "formula": "GaC₆H₁₈N₃", "bonded_neighbours_Å": {"Ga1": "N11 1.81, N20 1.81, N2 1.81"}, "bader_charges_e": {"Ga1": 1.65, "N20": -1.27}}, {"state": "GaF(NMe₂)₂", "formula": "GaC₄H₁₂N₂F", "bonded_neighbours_Å": {"Ga1": "F2 1.76, N3 1.79, N12 1.79"}, "bader_charges_e": {"Ga1": 1.75, "F2": -0.75, "N12": -1.28}}]}, "run_times": ["r²SCAN+rVV10 relaxation in our DFT code, with the learned potential PET-MAD choosing the steps, 6 runs (151 to 156 atoms): 72 to 251 s each on 16 vCPUs (AMD EPYC, Intel Xeon).", "r²SCAN+rVV10 single point in our DFT code, with a search for lower electronic states, 6 runs (151 to 156 atoms): 98 to 173 s each on 16 vCPUs (AMD EPYC).", "search for low forms with the learned potential PET-MAD and D3(BJ), 6 runs (151 to 164 atoms): 1,041 to 5,797 s each on 16 vCPUs (AMD EPYC, Intel Xeon).", "search for low forms with the learned potential PET-MAD and D3(BJ) (156 atoms): 2,001 s on 32 vCPUs (Intel Xeon).", "rev-vdW-DF2 single point in our DFT code, with a search for lower electronic states, 3 runs (151 to 156 atoms): 67 to 197 s each on 16 vCPUs (AMD EPYC, Intel Xeon).", "RPBE single point in our DFT code, with a search for lower electronic states, 3 runs (151 to 156 atoms): 55 to 121 s each on 16 vCPUs (AMD EPYC, Intel Xeon).", "HSE06-D3(BJ) single point in our DFT code, with a search for lower electronic states (156 atoms): 15 s on one H200.", "ωB97M-V single point in our DFT code, with a search for lower electronic states (156 atoms): 35 s on one H200.", "search for a molecule's low forms with the learned potential OrbMol-v2, 6 runs (2 to 37 atoms): 13 to 199 s each on 8 vCPUs (AMD EPYC, Intel Xeon).", "r²SCAN+rVV10 relaxation of a molecule in our DFT code, with the learned potential OrbMol-v2 choosing the steps, 7 runs (2 to 37 atoms): 12 to 121 s each on 16 vCPUs (AMD EPYC).", "r²SCAN+rVV10 single point of a molecule in our DFT code, with a search for lower electronic states, 3 runs (2 to 10 atoms): 32 to 39 s each on 8 vCPUs (AMD EPYC).", "rev-vdW-DF2 single point of a molecule in our DFT code, with a search for lower electronic states, 3 runs (2 to 10 atoms): 18 to 26 s each on 8 vCPUs (AMD EPYC).", "RPBE single point of a molecule in our DFT code, with a search for lower electronic states, 3 runs (2 to 10 atoms): 9 to 13 s each on 8 vCPUs (AMD EPYC).", "HSE06-D3(BJ) single point of a molecule in our DFT code, with a search for lower electronic states, 2 runs (2 to 10 atoms): 19 to 29 s each on 8 vCPUs (AMD EPYC).", "ωB97M-V single point of a molecule in our DFT code, with a search for lower electronic states, 2 runs (2 to 10 atoms): 66 to 83 s each on 8 vCPUs (AMD EPYC).", "HSE06-D3(BJ) single point in our DFT code, with a search for lower electronic states, 2 runs (151 atoms): 732 to 964 s each on 16 vCPUs (AMD EPYC, Intel Xeon).", "ωB97M-V single point in our DFT code, with a search for lower electronic states, 2 runs (151 atoms): 1,204 to 1,850 s each on 16 vCPUs (AMD EPYC, Intel Xeon).", "r²SCAN+rVV10 single point of a molecule in our DFT code, with a search for lower electronic states, 4 runs (20 to 37 atoms): 36 to 145 s each on 16 vCPUs (AMD EPYC, Intel Xeon).", "rev-vdW-DF2 single point of a molecule in our DFT code, with a search for lower electronic states, 3 runs (20 to 37 atoms): 24 to 186 s each on 16 vCPUs (AMD EPYC, Intel Xeon).", "RPBE single point of a molecule in our DFT code, with a search for lower electronic states, 3 runs (20 to 37 atoms): 15 to 45 s each on 16 vCPUs (AMD EPYC, Intel Xeon).", "HSE06-D3(BJ) single point of a molecule in our DFT code, with a search for lower electronic states (37 atoms): 107 s on 16 vCPUs (AMD EPYC).", "ωB97M-V single point of a molecule in our DFT code, with a search for lower electronic states (37 atoms): 747 s on 16 vCPUs (Intel Xeon).", "HSE06-D3(BJ) single point of a molecule in our DFT code, with a search for lower electronic states, 3 runs (5 to 28 atoms): 10 to 15 s each on one H200.", "ωB97M-V single point of a molecule in our DFT code, with a search for lower electronic states, 3 runs (5 to 28 atoms): 13 to 29 s each on one H200."]}